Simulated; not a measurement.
{"formula": "InCrTe2", "space_group": "P-3m1", "property": "band gap", "method": {"name": "HSE06, without phonons or spin–orbit coupling", "program": "dft", "known_error": "In our tests HSE06 left no gap in two magnets that are measured to have one of about 1 eV or more."}, "notes": ["The calculation keeps the crystal's symmetry, so it could miss a gap that needs orbitals or charges to order, or atoms to pair.", "The remaining notes are on the crystal's structure and ground state.", "r²SCAN+rVV10 can give a metal moments that are too large, or that the real one lacks, and can choose the wrong order.", "r²SCAN puts the magnetic metals Cr, Fe and Co too low in energy beside many of their compounds, so this crystal's energy above the hull may be too high."], "values": {"band_gap_eV": 0.0}, "structure": {"cell": {"a": 4.086, "c": 7.61}, "sites": [["In", "1a", 0, 0, 0], ["Cr", "1b", 0, 0, 0.5], ["Te", "2d", "1/3", "2/3", 0.3061]], "relaxed_in": "r²SCAN+rVV10", "starting_structure": "a guess, made by putting other elements into another crystal's structure, and relaxing or resizing it with learned potentials"}, "ground_state": {"method": "r²SCAN+rVV10", "program": "dft", "energy_above_hull_meV_per_atom": 63, "band_gap_eV": 0.0, "band_gap_with_spin_orbit_eV": 0.0, "magnetic_order": "antiferromagnetic"}, "run_times": {"this_property": ["HSE06 single point with band energies, 2 runs (8 atoms, 98 k-points, bands at 5 k-points, spin-polarised): 53 to 55 s each on 16 vCPUs (AMD EPYC).", "PBEsol+U single point, 6 runs (8 atoms, 16 k-points, spin-polarised): 5 to 6 s each on 4 vCPUs (AMD EPYC), summing to 33 s.", "PBEsol+U search for the lowest filling of the orbitals (8 atoms, 16 k-points, spin-polarised, light settings): 3 s on 4 vCPUs (AMD EPYC).", "Together these used 31 vCPU-minutes."]}}